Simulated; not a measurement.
{"formula": "LiEuPS4", "space_group": "I4_1/acd", "property": "electric field gradients and quadrupole couplings", "method": {"name": "r²SCAN", "program": "dft", "known_error": "In our tests on 74 crystals, none a known magnet or with a U, 83 quadrupole couplings lay typically 10% from the measured ones, but small ones can be far off, and in four salts with nearly degenerate d orbitals Fe's Mössbauer splittings were mostly 1.6 to 3 times too large."}, "notes": ["The gradients are for atoms at rest. Vzz is the tensor's principal value of largest size. A coupling is the size of eQVzz/h, for the isotope's tabulated quadrupole moment Q (Stone, IAEA, INDC(NDS)-0833, 2021). A site's number counts its element's sites in the structure's order.", "Spin–orbit coupling is left out, which can move the gradients at and beside Eu. In our tests it moved some heavy elements' by next to nothing, and Bi's in Bi₂Se₃ by over half.", "We haven't compared a gradient at Eu with measurement, so the known error doesn't cover it.", "The gradients are those of the magnetic state, whose order, uneven filling of the orbitals or slight distortion can give a site a gradient or an asymmetry that the structure's symmetry forbids. Where it makes a site's atoms differ, the largest is given. An NQR line leaves out the hyperfine field of that order, which would split it.", "The remaining notes are on the crystal's structure and ground state.", "r²SCAN can make the volume of a compound of divalent Eu 5% too small.", "r²SCAN puts europium's filled 4f states too high, so the real gap may be much wider than r²SCAN's.", "r²SCAN can choose the wrong magnetic order, or give one to a crystal that really has none."], "caution": "The crystal's structure or ground state is in some doubt; see the notes after the results.", "values": {"sites": {"Li": {"Vzz_1e21_V_per_m2": -0.019, "asymmetry": 0.26, "Vzz_axis": "at 53° to its shortest bond (to S)", "isotope": "7Li", "quadrupole_coupling_size_MHz": 0.019, "highest_NQR_line_MHz": 0.009}, "Eu1": {"Vzz_1e21_V_per_m2": 3.54, "asymmetry": 0.0, "isotope": "151Eu", "quadrupole_coupling_size_MHz": 77.3, "highest_NQR_line_MHz": 23.2}, "Eu2": {"Vzz_1e21_V_per_m2": 1.51, "asymmetry": 0.74, "isotope": "151Eu", "quadrupole_coupling_size_MHz": 33.0, "highest_NQR_line_MHz": 9.1}, "P": {"Vzz_1e21_V_per_m2": 0.44, "asymmetry": 0.76}, "S1": {"Vzz_1e21_V_per_m2": 17.9, "asymmetry": 0.06, "isotope": "33S", "quadrupole_coupling_size_MHz": 30.0, "highest_NQR_line_MHz": 15.0}, "S2": {"Vzz_1e21_V_per_m2": 18.3, "asymmetry": 0.09, "isotope": "33S", "quadrupole_coupling_size_MHz": 30.7, "highest_NQR_line_MHz": 15.4}}}, "structure": {"origin_choice": 2, "cell": {"a": 11.451, "c": 19.928}, "sites": [["Li", "16e", 0.2168, 0, 0.25], ["Eu", "8a", 0, 0.25, 0.375], ["Eu", "8b", 0, 0.25, 0.125], ["P", "16e", 0.4658, 0, 0.25], ["S", "32g", 0.0669, 0.0027, 0.3347], ["S", "32g", 0.101, 0.1162, 0.5025]], "relaxed_in": "r²SCAN", "starting_structure": "a measured one from the Crystallography Open Database"}, "ground_state": {"method": "r²SCAN", "program": "dft", "energy_above_hull_meV_per_atom": 0, "magnetic_order": "ferromagnetic", "kind_of_order_is_decided_in_this_method": false}, "notes_on_the_results": {"notes": ["The remaining notes are on the crystal's structure and ground state.", "The magnetic order is undecided, since the lowest states are too close to rank with confidence."]}, "run_times": {"this_property": ["r²SCAN single point with electric field gradients (56 atoms, 32 k-points, spin-polarised): 1.8 min on 16 vCPUs (AMD EPYC)."]}}